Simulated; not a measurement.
{"property": "hyperfine couplings of a paramagnetic defect, as ESR and ENDOR would see them", "host": "bulk hexagonal BN", "formula": "BN", "defect": "a vacancy of B next to an interstitial H", "symbol": "v_B–H_i", "charge": 0, "spin_S": "1", "method": "Every coupling is calculated by DFT, and not measured, in the plane-wave PAW program VASP 6.6.1 (a patched build), with the tensors as in Szász, Hornos, Marsman and Gali (Phys. Rev. B 88, 075202). Each is under its method's name: the screened hybrid HSE06; DD-PBE0, an unscreened hybrid with a share of 1/ε∞ = 0.262 of exact exchange (with ε∞ from r²SCAN in our DFT code); the meta-GGA r²SCAN; or the GGA PBEsol. With less exact exchange a trapped carrier tends to spread further. The cell has 168 sites, on the measured lattice (Wyckoff, Crystal Structures, volume 1, 1963), with the Γ point alone, a cutoff of 400 eV and the PAW files B, H and N. The starting structure and the spin came from an earlier search over sites, shapes and spins, in r²SCAN and HSE06 in our DFT code. HSE06 relaxed it at that spin, aiming at forces under 0.05 eV/Å. Each method was then made self-consistent at that one structure and spin, from HSE06's orbitals. The contact term includes VASP's perturbative term for the core's polarisation at B and N, which VASP finds with a GGA's potential in every method. No zero-field splitting is given, since this method can't give one for spins on heavier atoms or on separate anions. The calculation is scalar-relativistic, with no spin–orbit coupling, and so has no g shift and no orbital term. It has no vibrations either. Nuclear spins, moments and abundances are from EasySpin's table, after Stone (IAEA INDC(NDS)-0658 and 0650).", "lab_check": "For nuclei other than transition-metal guests' own, the method passed its check against 73 measured couplings of 45 centres: HSE06's median error in a coupling's size was 7%, with 65 within 30%. DD-PBE0's was 7%, r²SCAN's 10% and PBEsol's 19%. HSE06's median error in 16 measured quadrupole couplings' sizes was 8%, and 58 of 71 centres had the point group of their source's model. Signs weren't checked, and many of the measured values were read from abstracts or from others' tables. Another 8 measured centres have no finished calculation.", "known_error": "In tests in HSE06 on a few centres, the largest coupling of the atom with the most spin changed by up to 7% in a cell twice as large (5 centres, in SiC, AlN, Si₃N₄ and HfO₂), by up to 3% with a higher cutoff and finer grids (9 centres), and by under 1% when relaxed further (10). In the first two of those tests, weaker couplings changed by up to 11% and 6%. All of those were at the Γ point. For five more centres in smaller cells of InGaZnO₄, In₂O₃ and ZnO, three of them at a mean-value point, the higher cutoff and finer grids changed none by over 4%. In narrower gaps the spin reaches further, and the errors are larger: for Se⁺ in Si, in PBEsol, 512 sites on a mesh changed the nearest Si's coupling by about 20%, and a weaker one by over a factor of two. Each PAW file was tested on a few small radicals or free ions, against all-electron X2C in PySCF in the same functional, with the coupling's operator by our own code. Each isotope below has VASP's error in a for the worst test with s-like spin, and for the worst with pure p or d spin, whose a comes from polarisation alone, where there was such a test. Those errors are percentages of the all-electron HSE06 value, and a positive one lies on the side away from zero. With p or d spin, much of r²SCAN's and PBEsol's difference from HSE06 in a is this error in the core's treatment, so b and the atoms' spins compare the functionals more fairly. The field gradients weren't tested in that way. Quadrupole couplings of B, Zn, Ga, Ge and In may be somewhat off. Searching 61 defects again, with three times the random moves, found a lower state at 7 of their 183 stable charges (4%).", "definitions": "Couplings are for H = S·A·I, with the state's whole spin S, and include the sign of the isotope's magnetic moment. The isotropic part a is the contact term. The axial part b is half of the dipolar principal value of largest size, so an axial tensor has a + 2b along its axis and a − b across it. At g = 2, 28.0 MHz splits a line by 1 mT. Vzz is the electric field gradient's principal value of largest size, and η is |Vxx − Vyy|/|Vzz|. In the methods other than HSE06, b and Vzz are from the principal values whose axes lie nearest to HSE06's. An atom's spin is the net spin, in electrons, of all the space that is nearer to it than to any other atom, so a vacancy's is shared among its neighbours. The parts by angular momentum are those within its PAW sphere, which misses much of a diffuse orbital and can take in some of a neighbour's. Places are in Å from the defect's middle. They and the axes are in the Cartesian frame of the primitive cell below. A small v is a vacancy.", "structure_in_HSE06": {"in_words": "One H lies between the sites, with 1 N at 1.02 Å. A 3-fold site of B is empty, 0.51 Å from the H.", "atoms_as_element_x_y_z_spin": ["H -0.22 -0.12 0.00 0.09", "N -1.10 -0.63 0.00 0.06", "N 1.66 -0.69 -0.01 0.78", "N 0.23 1.79 0.00 0.78"]}, "spin_on_all_atoms_by_element": {"HSE06": {"B": 0.04, "H": 0.09, "N": 1.87}, "DD-PBE0": {"B": 0.04, "H": 0.09, "N": 1.87}, "r²SCAN": {"B": 0.03, "H": 0.08, "N": 1.89}, "PBEsol": {"B": 0.08, "H": 0.09, "N": 1.83}}, "isotopes": {"¹H": {"I": "1/2", "γ/2π_MHz/T": 42.577, "natural_abundance_percent": 99.9885, "tests_on_radicals": {"with s-like spin": {"all_electron_a_in_HSE06_MHz": 1440, "VASP's_error_percent": {"HSE06": 0, "r²SCAN": 1, "PBEsol": 0}}}}, "¹⁴N": {"I": "1", "γ/2π_MHz/T": 3.078, "Q_barn": 0.02044, "natural_abundance_percent": 99.632, "tests_on_radicals": {"with s-like spin": {"all_electron_a_in_HSE06_MHz": 127, "VASP's_error_percent": {"HSE06": 2, "r²SCAN": 13, "PBEsol": 5}}, "with pure p spin": {"all_electron_a_in_HSE06_MHz": 26.2, "VASP's_error_percent": {"HSE06": 6, "r²SCAN": 67, "PBEsol": 22}}, "VASP's_error_in_b_in_HSE06_percent": 3}}, "¹¹B": {"I": "3/2", "γ/2π_MHz/T": 13.663, "Q_barn": 0.04059, "natural_abundance_percent": 80.1, "tests_on_radicals": {"with s-like spin": {"all_electron_a_in_HSE06_MHz": 375, "VASP's_error_percent": {"HSE06": 1, "r²SCAN": 2, "PBEsol": 4}}, "with pure p spin": {"all_electron_a_in_HSE06_MHz": -22.0, "VASP's_error_percent": {"HSE06": 99, "r²SCAN": -81, "PBEsol": 5}}, "VASP's_error_in_b_in_HSE06_percent": 2}}}, "about_the_shells": "No symmetry was imposed on the runs. The approximate point group has those of the crystal's operations that keep the nearby atoms within 0.07 Å (0.2 Å in a flexible network, if its bonds match), and the main spins and their couplings within 15%, in HSE06 or on a mesh if one was run. Spins and tensors are averaged over it, since the supercell and its k-point often have less symmetry than the defect. Where they split like nuclei by more than that, the group found is too low. A shell is the nuclei of one element that lie about as far from the defect's middle and whose principal values match within about 5% of the largest, by symmetry or by chance. Its values are their mean, and its place, neighbours and axis are those of one of them. Only the defect's own atoms, those with the most spin and the most strongly coupled are given, and none that lies nearly as close to the defect's image in the next cell. The values are for one frozen structure, whose spin can be gathered on fewer atoms than ESR finds. A real centre that hops or tunnels between like distortions shows their average, and one on another of the host's sites may differ.", "approximate_point_group": "C2v", "shells": [{"nucleus": "¹H", "count": 1, "role": "the defect's own", "place_Å": "-0.22 -0.12 0.00", "from_the_nearest_atom_with_the_most_spin_Å": 1.96, "neighbours": "1 N at 1.02 Å", "spin_on_each_atom": {"HSE06": 0.089, "DD-PBE0": 0.089, "r²SCAN": 0.084, "PBEsol": 0.091}, "spin_in_its_sphere_in_HSE06": {"s": -0.004, "p": 0.011}, "isotropic_a_MHz": {"HSE06": -8.14, "DD-PBE0": -8.49, "r²SCAN": -6.87, "PBEsol": 3.03}, "axial_b_MHz": {"HSE06": 9.9, "DD-PBE0": 9.92, "r²SCAN": 10.3, "PBEsol": 9.55}, "principal_values_in_HSE06_MHz": [-27.9, 11.7, -8.21]}, {"nucleus": "¹⁴N", "count": 2, "role": "the one with the most spin in HSE06", "place_Å": "1.66 -0.69 -0.01", "neighbours": "2 B at 1.40 Å", "spin_on_each_atom": {"HSE06": 0.782, "DD-PBE0": 0.785, "r²SCAN": 0.772, "PBEsol": 0.711}, "spin_in_its_sphere_in_HSE06": {"s": 0.032, "p": 0.557}, "isotropic_a_MHz": {"HSE06": 30.5, "DD-PBE0": 30.7, "r²SCAN": 41.1, "PBEsol": 23.9}, "core's_part_of_a_in_HSE06_MHz": -20.0, "axial_b_MHz": {"HSE06": 20.1, "DD-PBE0": 20.1, "r²SCAN": 20.1, "PBEsol": 18.2}, "principal_values_in_HSE06_MHz": [70.7, 11.3, 9.6], "axis_of_b_in_HSE06": "0.87 -0.50 0.00", "quadrupole_coupling_eQVzz/h_MHz": {"HSE06": 4.69, "DD-PBE0": 4.72, "r²SCAN": 4.51, "PBEsol": 3.97}, "η_in_HSE06": 0.29}, {"nucleus": "¹¹B", "count": 2, "place_Å": "2.78 0.16 0.00", "from_the_nearest_atom_with_the_most_spin_Å": 1.4, "neighbours": "3 N at 1.40 to 1.45 Å", "spin_on_each_atom": {"HSE06": 0.006, "DD-PBE0": 0.006, "r²SCAN": 0.001, "PBEsol": 0.011}, "spin_in_its_sphere_in_HSE06": {"s": -0.002, "p": -0.001}, "isotropic_a_MHz": {"HSE06": -7.18, "DD-PBE0": -7.21, "r²SCAN": -10.4, "PBEsol": -5.81}, "core's_part_of_a_in_HSE06_MHz": 0.15, "axial_b_MHz": {"HSE06": 3.45, "DD-PBE0": 3.46, "r²SCAN": 3.38, "PBEsol": 3.19}, "principal_values_in_HSE06_MHz": [-12.4, -8.91, -0.28], "axis_of_b_in_HSE06": "0.79 0.62 0.00", "quadrupole_coupling_eQVzz/h_MHz": {"HSE06": 3.47, "DD-PBE0": 3.49, "r²SCAN": 3.51, "PBEsol": 3.17}, "η_in_HSE06": 0.2}, {"nucleus": "¹¹B", "count": 2, "place_Å": "1.48 -2.08 0.00", "from_the_nearest_atom_with_the_most_spin_Å": 1.4, "neighbours": "3 N at 1.40 to 1.45 Å", "spin_on_each_atom": {"HSE06": 0.004, "DD-PBE0": 0.004, "r²SCAN": -0.001, "PBEsol": 0.009}, "spin_in_its_sphere_in_HSE06": {"s": -0.002, "p": -0.003}, "isotropic_a_MHz": {"HSE06": -6.45, "DD-PBE0": -6.5, "r²SCAN": -9.73, "PBEsol": -4.47}, "core's_part_of_a_in_HSE06_MHz": 0.37, "axial_b_MHz": {"HSE06": 3.45, "DD-PBE0": 3.47, "r²SCAN": 3.34, "PBEsol": 3.13}, "principal_values_in_HSE06_MHz": [-11.2, -8.62, 0.46], "axis_of_b_in_HSE06": "0.16 0.99 0.00", "quadrupole_coupling_eQVzz/h_MHz": {"HSE06": 3.48, "DD-PBE0": 3.5, "r²SCAN": 3.51, "PBEsol": 3.18}, "η_in_HSE06": 0.23}, {"nucleus": "¹⁴N", "count": 1, "place_Å": "-1.10 -0.63 0.00", "from_the_nearest_atom_with_the_most_spin_Å": 2.76, "neighbours": "1 H at 1.02 Å and 2 B at 1.42 Å", "spin_on_each_atom": {"HSE06": 0.058, "DD-PBE0": 0.058, "r²SCAN": 0.063, "PBEsol": 0.063}, "spin_in_its_sphere_in_HSE06": {"s": 0.006, "p": 0.057}, "isotropic_a_MHz": {"HSE06": 6.66, "DD-PBE0": 6.71, "r²SCAN": 7.25, "PBEsol": 5.12}, "core's_part_of_a_in_HSE06_MHz": -2.06, "axial_b_MHz": {"HSE06": 2.19, "DD-PBE0": 2.19, "r²SCAN": 2.38, "PBEsol": 2.32}, "principal_values_in_HSE06_MHz": [11.0, 4.57, 4.37], "axis_of_b_in_HSE06": "0.87 0.50 0.00", "quadrupole_coupling_eQVzz/h_MHz": {"HSE06": 1.81, "DD-PBE0": 1.82, "r²SCAN": 1.86, "PBEsol": 1.61}, "η_in_HSE06": 0.67}, {"nucleus": "¹⁴N", "count": 2, "place_Å": "2.75 -2.78 0.00", "from_the_nearest_atom_with_the_most_spin_Å": 2.36, "neighbours": "3 B at 1.44 to 1.45 Å", "spin_on_each_atom": {"HSE06": 0.046, "DD-PBE0": 0.046, "r²SCAN": 0.051, "PBEsol": 0.056}, "spin_in_its_sphere_in_HSE06": {"s": 0.005, "p": 0.036}, "isotropic_a_MHz": {"HSE06": 6.93, "DD-PBE0": 6.97, "r²SCAN": 7.51, "PBEsol": 6.04}, "core's_part_of_a_in_HSE06_MHz": -1.3, "axial_b_MHz": {"HSE06": 1.53, "DD-PBE0": 1.51, "r²SCAN": 1.67, "PBEsol": 1.77}, "principal_values_in_HSE06_MHz": [9.99, 5.41, 5.39], "axis_of_b_in_HSE06": "-0.67 0.75 0.00", "quadrupole_coupling_eQVzz/h_MHz": {"HSE06": 0.39, "DD-PBE0": 0.39, "r²SCAN": 0.38, "PBEsol": 0.37}, "η_in_HSE06": 0.95}, {"nucleus": "¹⁴N", "count": 2, "place_Å": "1.49 3.78 0.00", "from_the_nearest_atom_with_the_most_spin_Å": 2.36, "neighbours": "3 B at 1.44 to 1.45 Å", "spin_on_each_atom": {"HSE06": 0.045, "DD-PBE0": 0.045, "r²SCAN": 0.05, "PBEsol": 0.054}, "spin_in_its_sphere_in_HSE06": {"s": 0.005, "p": 0.036}, "isotropic_a_MHz": {"HSE06": 6.68, "DD-PBE0": 6.73, "r²SCAN": 7.24, "PBEsol": 5.73}, "core's_part_of_a_in_HSE06_MHz": -1.27, "axial_b_MHz": {"HSE06": 1.51, "DD-PBE0": 1.49, "r²SCAN": 1.65, "PBEsol": 1.74}, "principal_values_in_HSE06_MHz": [9.7, 5.18, 5.17], "axis_of_b_in_HSE06": "0.32 0.95 0.00", "quadrupole_coupling_eQVzz/h_MHz": {"HSE06": -0.38, "DD-PBE0": -0.39, "r²SCAN": -0.33, "PBEsol": -0.21}, "η_in_HSE06": 0.89}, {"nucleus": "¹¹B", "count": 2, "place_Å": "5.26 0.14 0.00", "from_the_nearest_atom_with_the_most_spin_Å": 3.7, "neighbours": "3 N at 1.44 to 1.45 Å", "spin_on_each_atom": {"HSE06": 0.008, "DD-PBE0": 0.008, "r²SCAN": 0.009, "PBEsol": 0.01}, "spin_in_its_sphere_in_HSE06": {"s": 0.002, "p": 0.006}, "isotropic_a_MHz": {"HSE06": 4.66, "DD-PBE0": 4.65, "r²SCAN": 5.01, "PBEsol": 4.75}, "core's_part_of_a_in_HSE06_MHz": -0.35, "axial_b_MHz": {"HSE06": 0.78, "DD-PBE0": 0.78, "r²SCAN": 0.86, "PBEsol": 0.91}, "principal_values_in_HSE06_MHz": [6.23, 4.01, 3.74], "axis_of_b_in_HSE06": "0.90 0.43 0.00", "quadrupole_coupling_eQVzz/h_MHz": {"HSE06": 3.7, "DD-PBE0": 3.72, "r²SCAN": 3.72, "PBEsol": 3.41}, "η_in_HSE06": 0.03}], "agreement_between_methods": {"about": "Each is against HSE06. The overlap is 1 − Σ|s − s′|/Σ(|s| + |s′|) over all atoms, and is 1 where their spins are the same. The counts and the mean are over the shells above that have a principal value of 5 MHz or more in HSE06, and the mean is of the changes' sizes, in the principal value whose axis lies nearest to that of HSE06's largest. DD-PBE0 has nearly HSE06's share of exact exchange in this host, so their agreement is little test.", "DD-PBE0": {"overlap_of_the_atoms'_spins": 1.0, "shells_with_the_same_sign_of_a": "8 of 8", "same_strongest_shell": true, "mean_change_in_the_largest_principal_value_percent": 0}, "r²SCAN": {"overlap_of_the_atoms'_spins": 0.98, "shells_with_the_same_sign_of_a": "8 of 8", "same_strongest_shell": true, "mean_change_in_the_largest_principal_value_percent": 13}, "PBEsol": {"overlap_of_the_atoms'_spins": 0.93, "shells_with_the_same_sign_of_a": "7 of 8", "same_strongest_shell": true, "mean_change_in_the_largest_principal_value_percent": 14}}, "host_crystal": {"space_group": "P6_3/mmc", "primitive_cell_Å": ["2.5040 0.0000 0.0000", "-1.2520 2.1685 0.0000", "0.0000 0.0000 6.6610"], "supercell_matrix": [[-2, 3, -1], [-2, 3, 1], [5, 3, -1]], "nearest_image_Å": 12.8}, "run_times": ["a rough start in PBEsol or PBEsol+U, an HSE06 relaxation, and the couplings in HSE06 and then in the three other methods, in VASP (168 atoms): 1,876 s on 16 vCPUs (AMD EPYC)."]}